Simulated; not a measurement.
{"formula": "CaZr2TeO8", "space_group": "Cmmm", "property": "point defect", "of": {"defect": "interstitial H"}, "method": {"name": "r²SCAN supercell at one k-point, searched from several starting structures in PBEsol, corrected for its size, and set against HSE06's band edges", "program": "VASP 6.6.1, with our DFT code for the band edges and the permittivity, and pydefect 0.10.1 for the correction"}, "notes": ["Charges from +1 to −1 were calculated, in a supercell of 48 atoms whose images lie 9.5 Å apart. There, at one mean-value k-point, away from Γ, VASP relaxed eleven defect structures with PBEsol, and then, with r²SCAN, the best at each charge that the defect held. A relaxation stops, often at its first step in the second functional, once it is predicted to gain under 4 meV more in the first or 8 meV in the second, and that gain is counted. One that runs out of steps may have up to 50 meV left. The size correction (after Kumagai and Oba) uses a static permittivity of 15.9 to 19.2 by axis.", "Only its likeliest places were calculated, so a lower one may have been missed. Only the nearest neighbours are listed, so longer bonds may be left out. HSE06 often makes so wide a gap too narrow, by a few tenths of an eV or, in the widest, by over 2 eV, so levels may lie further from one edge or both than is given, and one just inside the true gap may be missed. The edges' error also passes into the formation energies of charged states, and of those with a shallow or localised carrier.", "The remaining notes are on the crystal's structure and ground state.", "The gap in r²SCAN is typically 20 to 30% too narrow, by our tests."], "caution": "Some of these results are doubtful; see the notes after them.", "values": {"host_band_gap_eV": 3.94, "stable_charges": [1, -1], "further_charges_may_be_stable": true, "transition_levels": [{"charges": "+1/-1", "above_valence_band_eV": 3.13, "below_conduction_band_eV": 0.8}], "formation_energy_with_fermi_level_at_valence_band_top_eV": {"+1": -1.93, "-1": 4.34}, "formation_energy_with_fermi_level_in_mid_gap_eV": 0.04, "growth_for_these_energies": {"favours_the_defect": "most", "chemical_potentials_from_elements_at_0_K_eV": {"H": -1.0}, "in_equilibrium_with": ["the phases into which the crystal would decompose, in its place", "solid ZrO₂ from the Materials Project", "solid CaZrTeO₆ from our own calculations", "solid CaTeO₃·H₂O (structure by analogy)"]}}, "structure": {"cell": {"a": 6.759, "b": 6.889, "c": 6.605}, "sites": [["Ca", "2a", 0, 0, 0], ["Zr", "4l", 0, 0.5, 0.2442], ["Te", "2d", 0, 0, 0.5], ["O", "4i", 0, 0.3204, 0], ["O", "4j", 0, 0.285, 0.5], ["O", "8o", 0.195, 0, 0.2894]], "relaxed_in": "r²SCAN", "starting_structure": "a calculated one from the Alexandria database"}, "ground_state": {"method": "r²SCAN", "program": "our DFT code", "energy_above_hull_meV_per_atom": 63, "magnetic_order": "none"}, "notes_on_the_results": {"notes": ["Aligned by the mean electrostatic potential, HSE06's valence-band top lies 0.80 eV below r²SCAN's, and its conduction-band bottom 0.34 eV above r²SCAN's, whose gap is 2.80 eV with the supercell's settings. These values leave out spin–orbit coupling, which hardly changes the ground state's gap. Unless it is said below, a deep level stays put while those edges move, so its depth changes by that edge's shift.", "The level (+1/−1) takes more than one electron at once, but there the charge 0 lies 0.08 eV higher with its electron self-trapped (and its self-interaction taken out), so near that a negative U isn't shown.", "At a charge of +1, it has 1 O at 1.03 Å. At a charge of −1, it has 1 O at 0.99 Å, and one O atom has moved 0.9 Å towards it.", "These energies put the crystal 63 meV per atom above its competing phases of other formulas, so it is taken as level with them, which narrows the chemical potentials' range or fixes them. From H₂ gas at 1000 K and 1 bar, whatever else that would form, H⁺ costs −2.22 eV with the Fermi level at the valence-band top.", "The following capture's numbers are only for information, and aren't settled, since one of its two states is never stable. At a charge of 0 the defect can capture a hole from the valence-band top, which frees 3.21 eV. The atoms then move, by 1.6 amu^½ Å in mass-weighted distance, and give 1.42 eV to phonons, so the emission peaks at 1.80 eV. Of that relaxation, 0.41 eV is the correction for the cell's size, mostly for the ions' polarisation beyond it. The motion and its forces are only those within the cell. By the forces that set off that motion, the phonons' mean energy is 79 meV, and so the Huang–Rhys factor is 18. That makes the band 0.79 eV wide at half its height in the cold, and 0.82 eV at 300 K. The two states' parabolas cross 0.57 eV up, which is the classical barrier to capture without light. Any error in HSE06's gap passes into these energies. This capture is at the level (+1/0), 3.21 eV above the valence-band top and 0.73 eV below the conduction-band bottom. That isn't among the levels above, since the state at a charge of 0 misses being stable by 0.08 eV where it comes nearest. In that state the electron traps itself. 27% of its orbital is on one Te, with 49% in all on five O nearby. The Te's 6 bonds to O, of 1.91 to 1.98 Å, lengthen by between 0.05 and 0.21 Å.", "H is bonded at −1 as it is at +1, so it isn't a hydride there, and the two electrons are on the host.", "With the Fermi level at the valence-band top, the formation energy is 1.28 eV at a charge of 0. By these runs that charge is never stable.", "H₂ and O₂ are taken as no richer than at 1000 K and 1 bar, and all else is at 0 K. Steam and hydrogen's other gaseous compounds are counted only as solids at 0 K, so in a crystal that hydrogen reduces easily the true formation energy is higher. With the Fermi level less than 1.93 eV above the valence-band top its energy is below zero, so it would form until it had pushed the Fermi level back. No growth is in equilibrium with so unstable a crystal. Its own atoms' chemical potentials are on average 0.06 eV higher than those that are used, and one element's may be many times that, which would shift the formation energies, but not the levels."], "on_the_method": {"known_error": "This sort of defect wasn't checked systematically, but donors' levels deeper than 0.1 eV were 0.4 eV from measured ones on average, and anion vacancies' 0.6 eV; formation energies were 0.5 eV off for Schottky and Frenkel pairs, nearly all in halides, and a like calculation of neutral oxygen vacancies was 0.8 eV off."}}, "run_times": {"this_property": ["Our DFT code, r²SCAN single point (12 atoms, 72 k-points): 8 s on 4 vCPUs (Intel Xeon).", "Our DFT code, HSE06 single point (12 atoms, 64 k-points): 36 s on 16 vCPUs (Intel Xeon).", "Our DFT code, r²SCAN single point with band energies (12 atoms, 108 k-points, bands at 4 k-points): 10 s on 4 vCPUs (Intel Xeon).", "Our DFT code, r²SCAN DFPT Γ-point phonons, permittivity and Born charges with their ground state (12 atoms, 72 k-points, further k-points of its own for the field's response): 27 s on 16 vCPUs (AMD EPYC).", "pydefect, finite-size charge corrections, 18 runs: 2 to 3 s each on 4 vCPUs (AMD EPYC), summing to 48 s.", "Its runs, timed or not, include those on the perfect crystal, and any on an element, but not those behind its hull of competing phases."]}}